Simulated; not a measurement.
{"film": "amorphous In–Ga oxide (In:Ga = 1:2)", "defect": "an oxygen vacancy", "method": "Plane-wave PAW DFT in VASP 6.6.1, with the potentials In_d, Ga_d_GW, Zn, O and H, at 450 eV, in a periodic amorphous cell of about 72 metal atoms, made self-consistent at the one k-point (¼, ¼, ¼). Each run begins with a rough one in PBEsol, which in a charged cell gives a BRMIX warning, as it starts from neutral atoms. Every run is a single point at a structure that r²SCAN relaxed in our DFT code, in a cell that a learned potential had quenched. A defect's structure is a minimum from a search about one site. It needn't be the lowest there, nor its charge the stable one. The cell has one defect for about 100 O, and a uniform background cancels any charge. Its O are matched to the perfect film's by the least movement, which also names any vacant site, and a distance from the defect is from the nearest of that site and its H. r²SCAN and LAK are meta-GGAs, and HSE06 is a screened hybrid. A quadrupole coupling, as NMR sees it, is C_Q = eQV_zz/h, where V_zz is the largest principal value in size of the electric field gradient at the nucleus, with the atoms at rest and no spin. η is that tensor's asymmetry, from 0 to 1, and near 1 the sign of C_Q means little. Q is 2.85783 for ²H, −25.58 for ¹⁷O, 772 for ¹¹⁵In, 107 for ⁷¹Ga and 122 for ⁶⁷Zn, in mb (Pyykkö, Mol. Phys. 116, 1328, 2018), the last good to 8%. The cores are frozen, so their polarisation is left out. The atoms described are any H, any hydroxyl's O, the nearest metal to any H on metal and, where electrons are trapped, the nearby metal or pair of metals whose spheres gain most s electrons in r²SCAN. Beside an H, those must also match the metals that hold the electrons in our DFT code. If that leaves no O or no metal, the most changed one is added, which is that within 4 Å whose 1s level the defect moves most, up or down. In, Ga and Zn count as bonded to O within 2.65, 2.35 and 2.5 Å, and to H within 2.45, 2.2 and 2.25, and H to O within 1.3.", "film's_making": "The film is modelled by 8 cubic, periodic and stoichiometric cells of 180 atoms, with no surface and no hydrogen of their own. A learned potential cooled each from a melt, at 10 K/ps from 1,900 to 700 K, at no pressure. r²SCAN relaxed the cells to zero pressure, though a cube keeps a shear stress of about 1 GPa, and aged them: it put a vacancy (neutral, and +2) or a proton at each O, or a hydride beside each metal atom, relaxed, undid that and relaxed again, and kept any form that was over 0.04 eV lower with no O–O or metal–metal bond. A wider search can still find lower ones. A sputtered or ALD film isn't made so, and its structure may differ.", "known_errors": "Against PySCF's r²SCAN with all electrons in 11 small molecules, the gradients at In, Ga and Zn were on average 10 to 12% too small with the usual potentials, and 2 to 4% with semicore ones, which free the next s and p shells. With either they were about 4% too small at O, and 3% too large at H. In four cells of amorphous InGaZnO₄, semicore potentials raised In's by 10%, Ga's by 9% and Zn's by 4%. No value here is corrected for that. In five defects' cells with the usual potentials, a cutoff of 600 eV or four k-points moved an element's in r²SCAN by under 1% on average. No larger cell was tried, and no second code has repeated a film.", "lab_check": "Against seven measured couplings of Zn, Ga and O in crystalline oxides and hydroxides, r²SCAN's median miss was 20%, which misses our bar of 15%, LAK's 20% and HSE06's 18%. r²SCAN's were 20 to 26% too small at three Ga, 43% at the one Zn, and up to 17% too large at three O. With semicore potentials, which we tried afterwards, its median miss was 18%. We found none at In or H, or in a film.", "series": "Quadrupole couplings: oxygen vacancies in amorphous In–Ga oxide (In:Ga = 1:2)", "cell": {"name": "cell 7, site 89", "atoms_with_no_defect": "In24 Ga48 O108", "side_Å": 13.11, "film's_density_g/cm³": 5.82}, "charge": "0", "metals_about_the_vacant_site_in_the_perfect_film": "Ga3", "atoms_within_4_Å_of_the_defect_or_described_below,_by_their_numbers_in_this_cell,_xyz_in_Å": "the vacant site: 0.00 0.00 0.00; Ga 70: 1.35 -0.20 -0.48; Ga 44: -0.87 -1.14 -0.72; Ga 41: -1.77 1.16 0.95; O 114: -2.22 -0.60 0.58; O 131: 2.12 0.54 1.20; O 162: -0.52 1.39 2.21; O 119: 1.89 1.18 -1.54; O 125: -1.85 1.90 -0.76; O 73: 0.76 -0.97 -2.74; O 76: -0.65 -2.98 -0.44; O 108: -0.15 -1.89 2.45; O 143: -2.12 -0.78 -2.20; O 100: 2.45 -1.79 -0.92; In 23: 0.82 -0.19 3.10; In 9: 0.56 -3.39 1.32; Ga 65: -2.95 0.98 -2.01; O 173: 0.19 3.73 -0.85; Ga 37: 2.52 2.37 1.96", "about_this_form": ["The film doesn't go back once this defect is undone, so its changes include a lasting rearrangement."], "nuclei": [{"nucleus": "¹⁷O of atom 119", "is": "the most changed O within 4 Å", "neighbours_(and_how_many_O_each_metal_has)": "Ga at 1.82 Å (3 O), Ga at 1.89 Å (5 O), In at 2.10 Å (6 O)", "from_the_defect_Å": 2.7, "in_the_perfect_film": "Ga at 1.83 Å (4 O), Ga at 1.93 Å (5 O), In at 2.11 Å (5 O)", "moved_from_there_Å": 0.4, "in_the_perfect_film_in_r²SCAN": {"C_Q_MHz": 4.76, "η": 0.38}, "C_Q_MHz": {"r²SCAN": 4.6, "LAK": 4.24, "HSE06": 4.85}, "η": {"r²SCAN": 0.62, "LAK": 0.65, "HSE06": 0.6}}, {"nucleus": "⁷¹Ga of atom 44", "is": "a metal with a share of the trapped electrons", "neighbours": "O at 1.87, 1.95 and 1.97 Å; nearest metal Ga at 2.42 Å", "from_the_defect_Å": 1.6, "in_the_perfect_film": "O at 1.84, 1.85, 1.91, 2.03 and 2.11 Å; nearest metal Ga at 2.87 Å", "moved_from_there_Å": 0.33, "s_electrons_gained_in_r²SCAN": 0.13, "in_the_perfect_film_in_r²SCAN": {"C_Q_MHz": 14.9, "η": 0.34}, "C_Q_MHz": {"r²SCAN": -21.2, "LAK": -23.0, "HSE06": -22.3}, "η": {"r²SCAN": 0.84, "LAK": 0.79, "HSE06": 0.83}}, {"nucleus": "⁷¹Ga of atom 70", "is": "a metal with a share of the trapped electrons", "neighbours": "O at 1.82, 1.98 and 1.99 Å; nearest metal Ga at 2.42 Å", "from_the_defect_Å": 1.44, "in_the_perfect_film": "O at 1.82, 1.83, 1.86 and 1.86 Å; nearest metal Ga at 3.13 Å", "moved_from_there_Å": 0.6, "s_electrons_gained_in_r²SCAN": 0.1, "in_the_perfect_film_in_r²SCAN": {"C_Q_MHz": 12.4, "η": 0.87}, "C_Q_MHz": {"r²SCAN": -29.6, "LAK": -31.0, "HSE06": -30.6}, "η": {"r²SCAN": 0.28, "LAK": 0.29, "HSE06": 0.29}}], "other_atoms_within_4_Å": {"columns": "the atom (and its neighbours), its distance from the defect in Å, C_Q in MHz in the perfect film in r²SCAN, the same here in r²SCAN, LAK and HSE06, and η here in r²SCAN", "rows": ["Ga 41 (4 O, was 5 O) 2.32 12.5 -18.4 -18.6 -19.2 0.33", "O 114 (Ga3) 2.37 4.50 5.44 5.12 5.62 0.49", "O 131 (In2Ga2, was InGa2) 2.49 4.49 2.88 2.69 3.01 0.73", "O 162 (InGa2) 2.67 5.45 5.26 4.93 5.46 0.82", "O 125 (Ga3) 2.77 6.66 6.34 5.99 6.50 0.15", "O 73 (In2Ga, was InGa2) 3.01 -3.65 2.77 2.72 2.94 0.72", "O 76 (InGa2) 3.08 4.04 4.09 3.79 4.27 0.64", "O 108 (In3) 3.10 5.62 5.50 5.16 5.69 0.55", "O 143 (In2Ga2) 3.16 3.23 3.30 3.14 3.40 0.52", "O 100 (Ga3, was InGa2) 3.17 -4.12 4.57 4.26 4.79 0.22", "In 23 (6 O, was 5 O) 3.21 -288 -275 -274 -288 0.86", "In 9 (4 O, was 5 O) 3.68 -258 -350 -347 -374 0.70", "Ga 65 (4 O) 3.70 -14.8 -16.2 -16.1 -16.8 0.49", "O 173 (InGa2) 3.83 4.29 5.25 4.92 5.41 0.21", "Ga 37 (5 O, was 4 O) 3.98 -23.3 19.0 19.0 19.5 0.91"]}, "run_times": ["r²SCAN ground state, with core levels and field gradients, in VASP, 2 runs (179 to 180 atoms): 473 to 566 s each on 16 vCPUs (Intel Xeon).", "LAK ground state, with core levels and field gradients, in VASP (179 atoms): 865 s on 16 vCPUs (AMD EPYC).", "HSE06 ground state, with core levels and field gradients, in VASP (179 atoms): 2,933 s on 16 vCPUs (AMD EPYC)."]}